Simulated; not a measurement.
{"formula": "LiBaGaSb2", "space_group": "I-4m2", "property": "Bader charges", "method": {"name": "r²SCAN+rVV10, with Bader's analysis of the density", "program": "our DFT code", "known_error": "In our tests on over 100 crystals, our DFT code's and VASP's mean charges of an element differed by 0.01 e in the median, and by about 0.3 e at most, in perchlorates, where our DFT code's match a calculation with all the electrons."}, "notes": ["A Bader charge is not an oxidation state: in a salt it's usually smaller, and in an alloy it also counts how the atoms share the space.", "Our own script averages the atoms' charges, and gives any maximum of the density on a bond between two like atoms of a non-metal or metalloid to those atoms.", "The values leave out spin–orbit coupling.", "The remaining notes are on the crystal's structure and ground state.", "With spin–orbit coupling a gap in r²SCAN+rVV10 is usually too narrow, so it needn't be nearer the real one than the gap without."], "caution": "The crystal's structure or ground state is in some doubt; see the notes after the results.", "values": {"mean_charges_e": {"Li": 0.86, "Ba": 1.34, "Ga": 0.19, "Sb": -1.2}, "mean_basin_volumes_Å3": {"Li": 3.7, "Ba": 29.2, "Ga": 21.6, "Sb": 41.7}}, "structure": {"cell": {"a": 4.376, "c": 14.396}, "sites": [["Li", "2a", 0, 0, 0], ["Ba", "2c", 0, 0.5, 0.25], ["Ga", "2b", 0, 0, 0.5], ["Sb", "4f", 0, 0.5, 0.6163]], "relaxed_in": "r²SCAN+rVV10", "starting_structure": "a calculated one from the Alexandria database"}, "ground_state": {"method": "r²SCAN+rVV10", "program": "our DFT code", "energy_above_hull_meV_per_atom": 13, "magnetic_order": "none"}, "notes_on_the_results": {"notes": ["The remaining notes are on the crystal's structure and ground state.", "In r²SCAN+rVV10, a gap as narrow as this crystal's is often half the real one, or less."]}, "run_times": {"this_property": ["Our DFT code, r²SCAN+rVV10 single point with Bader charges (5 atoms, 288 k-points): 15 s on 4 vCPUs (Intel Xeon)."]}}